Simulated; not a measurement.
{"series": "Gases splitting across Si–O in fluorosilicate glass (SiOF) with 7% F", "what_changes": "the gas", "about": "These values are gathered from the members' own records, and the series may have further members that aren't given here. A pair of members is compared in the methods that have both. The methods disagree on it if two put it in opposite orders, each by more than any stated margin, and it's otherwise too close to tell if one is within that margin. Signs are counted likewise. A percentage is null where the mean size is within the margin. Agreement between methods doesn't show that they're right.", "quantities": [{"quantity": "the lowest top over the free gas, in eV", "methods_and_checks": ["Plane-wave PAW DFT in VASP 6.6.1, at Γ, in periodic amorphous cells with no surface, which a learned potential quenched or annealed and DFT relaxed. The learned potential PET-MAD searched the bonds, and r²SCAN+rVV10 repeated a few. The other methods are single points at its structures. A molecule H–Y splits across a bond M–X, to give M–Y and X–H. It reacts, with no second one to help it, and energies have no zero-point term. A top is a path's highest saddle, and its barrier counts from the lowest minimum found before it, inside the film. A lowest value is among the few bonds that DFT repeated, and a typical one is a mean over about three near the potential's median. Energies over the free gas include the strain of making room in a cell of fixed volume, which a surface would spare, and which can outweigh the bonds' own energies in a dense film or for a large molecule. At a metal, Y usually ends among several cations, of which M is only one and needn't be the nearest, so a film's different bonds can give much the same products. In a silicate X may have no second Si, so that the reaction there cuts no bridge between two Si. These reactions missed our thin check against measurements: the lowest energies of reaction were about 1.1 eV (530%) too low, the measured ones lay between our lowest and typical ones, and one of three orders was wrong. In small molecules all four functionals put such tops about 0.2 eV (15%) under CCSD(T)'s, so their agreement doesn't bound the error. A typical value is also unsure by about 0.2 eV (11 to 27%), from the choice of bonds. In films with a metal, a harder search moved values by up to 0.4 eV (about half their size), and a large molecule's typical ones by far more."], "members": [{"member": "H₂", "r²SCAN+rVV10": 2.24, "r²SCAN": 2.31, "rev-vdW-DF2": 2.1, "PBE0-D3(BJ)": 2.18}, {"member": "NH₃", "r²SCAN+rVV10": 0.39, "r²SCAN": 0.61, "rev-vdW-DF2": 0.28, "PBE0-D3(BJ)": 0.39}, {"member": "H₂O", "r²SCAN+rVV10": 0.47, "r²SCAN": 0.65, "rev-vdW-DF2": 0.4, "PBE0-D3(BJ)": 0.55}, {"member": "HF", "note": "M and X stay bonded.", "r²SCAN+rVV10": 0.57, "r²SCAN": 0.71, "rev-vdW-DF2": 0.64, "PBE0-D3(BJ)": 0.73}, {"member": "H₂S", "r²SCAN+rVV10": 1.25, "r²SCAN": 1.59, "rev-vdW-DF2": 1.2, "PBE0-D3(BJ)": 1.25}, {"member": "HCl", "r²SCAN+rVV10": 0.82, "r²SCAN": 1.11, "rev-vdW-DF2": 0.83, "PBE0-D3(BJ)": 0.88}, {"member": "HBr", "r²SCAN+rVV10": 0.95, "r²SCAN": 1.27, "rev-vdW-DF2": 0.88, "PBE0-D3(BJ)": 0.99}], "agreement": {"margin": 0.1, "all methods": {"on_each_member's_sign": {"agree": 7, "disagree": 0}, "on_each_pair's_order": {"agree": 17, "disagree": 0, "too_close_to_tell": 4}}, "r²SCAN against r²SCAN+rVV10": {"on_each_member's_sign": {"agree": 7, "disagree": 0}, "on_each_pair's_order": {"agree": 18, "disagree": 0, "too_close_to_tell": 3}, "mean_difference": 0.223, "mean_absolute_difference_as_percent_of_the_mean_size": 23.3, "mean_absolute_difference_in_changes_between_members_as_percent_of_their_mean_size": 17.1}, "rev-vdW-DF2 against r²SCAN+rVV10": {"on_each_member's_sign": {"agree": 7, "disagree": 0}, "on_each_pair's_order": {"agree": 18, "disagree": 0, "too_close_to_tell": 3}, "mean_difference": -0.0514, "mean_absolute_difference_as_percent_of_the_mean_size": 7.8, "mean_absolute_difference_in_changes_between_members_as_percent_of_their_mean_size": 11.9}, "PBE0-D3(BJ) against r²SCAN+rVV10": {"on_each_member's_sign": {"agree": 7, "disagree": 0}, "on_each_pair's_order": {"agree": 19, "disagree": 0, "too_close_to_tell": 2}, "mean_difference": 0.04, "mean_absolute_difference_as_percent_of_the_mean_size": 6.0, "mean_absolute_difference_in_changes_between_members_as_percent_of_their_mean_size": 11.7}}}, {"quantity": "the barrier at the bond with the lowest top, in eV", "methods_and_checks": ["Plane-wave PAW DFT in VASP 6.6.1, at Γ, in periodic amorphous cells with no surface, which a learned potential quenched or annealed and DFT relaxed. The learned potential PET-MAD searched the bonds, and r²SCAN+rVV10 repeated a few. The other methods are single points at its structures. A molecule H–Y splits across a bond M–X, to give M–Y and X–H. It reacts, with no second one to help it, and energies have no zero-point term. A top is a path's highest saddle, and its barrier counts from the lowest minimum found before it, inside the film. A lowest value is among the few bonds that DFT repeated, and a typical one is a mean over about three near the potential's median. Energies over the free gas include the strain of making room in a cell of fixed volume, which a surface would spare, and which can outweigh the bonds' own energies in a dense film or for a large molecule. At a metal, Y usually ends among several cations, of which M is only one and needn't be the nearest, so a film's different bonds can give much the same products. In a silicate X may have no second Si, so that the reaction there cuts no bridge between two Si. These reactions missed our thin check against measurements: the lowest energies of reaction were about 1.1 eV (530%) too low, the measured ones lay between our lowest and typical ones, and one of three orders was wrong. In small molecules all four functionals put such tops about 0.2 eV (15%) under CCSD(T)'s, so their agreement doesn't bound the error. A typical value is also unsure by about 0.2 eV (11 to 27%), from the choice of bonds. In films with a metal, a harder search moved values by up to 0.4 eV (about half their size), and a large molecule's typical ones by far more."], "members": [{"member": "H₂", "r²SCAN+rVV10": 2.26, "r²SCAN": 2.25, "rev-vdW-DF2": 2.08, "PBE0-D3(BJ)": 2.22}, {"member": "NH₃", "r²SCAN+rVV10": 0.86, "r²SCAN": 0.84, "rev-vdW-DF2": 0.72, "PBE0-D3(BJ)": 0.81}, {"member": "H₂O", "r²SCAN+rVV10": 0.89, "r²SCAN": 0.87, "rev-vdW-DF2": 0.69, "PBE0-D3(BJ)": 0.87}, {"member": "HF", "note": "M and X stay bonded.", "r²SCAN+rVV10": 1.01, "r²SCAN": 1.01, "rev-vdW-DF2": 0.96, "PBE0-D3(BJ)": 1.04}, {"member": "H₂S", "r²SCAN+rVV10": 1.74, "r²SCAN": 1.77, "rev-vdW-DF2": 1.63, "PBE0-D3(BJ)": 1.72}, {"member": "HCl", "r²SCAN+rVV10": 1.3, "r²SCAN": 1.33, "rev-vdW-DF2": 1.26, "PBE0-D3(BJ)": 1.33}, {"member": "HBr", "r²SCAN+rVV10": 1.33, "r²SCAN": 1.34, "rev-vdW-DF2": 1.22, "PBE0-D3(BJ)": 1.36}], "agreement": {"margin": 0.1, "all methods": {"on_each_member's_sign": {"agree": 7, "disagree": 0}, "on_each_pair's_order": {"agree": 19, "disagree": 0, "too_close_to_tell": 2}}, "r²SCAN against r²SCAN+rVV10": {"on_each_member's_sign": {"agree": 7, "disagree": 0}, "on_each_pair's_order": {"agree": 19, "disagree": 0, "too_close_to_tell": 2}, "mean_difference": 0.00286, "mean_absolute_difference_as_percent_of_the_mean_size": 1.3, "mean_absolute_difference_in_changes_between_members_as_percent_of_their_mean_size": 4.3}, "rev-vdW-DF2 against r²SCAN+rVV10": {"on_each_member's_sign": {"agree": 7, "disagree": 0}, "on_each_pair's_order": {"agree": 19, "disagree": 0, "too_close_to_tell": 2}, "mean_difference": -0.119, "mean_absolute_difference_as_percent_of_the_mean_size": 8.8, "mean_absolute_difference_in_changes_between_members_as_percent_of_their_mean_size": 12.4}, "PBE0-D3(BJ) against r²SCAN+rVV10": {"on_each_member's_sign": {"agree": 7, "disagree": 0}, "on_each_pair's_order": {"agree": 19, "disagree": 0, "too_close_to_tell": 2}, "mean_difference": -0.00571, "mean_absolute_difference_as_percent_of_the_mean_size": 2.3, "mean_absolute_difference_in_changes_between_members_as_percent_of_their_mean_size": 6.9}}}, {"quantity": "the lowest energy of reaction, in eV", "methods_and_checks": ["Plane-wave PAW DFT in VASP 6.6.1, at Γ, in periodic amorphous cells with no surface, which a learned potential quenched or annealed and DFT relaxed. The learned potential PET-MAD searched the bonds, and r²SCAN+rVV10 repeated a few. The other methods are single points at its structures. A molecule H–Y splits across a bond M–X, to give M–Y and X–H. It reacts, with no second one to help it, and energies have no zero-point term. A top is a path's highest saddle, and its barrier counts from the lowest minimum found before it, inside the film. A lowest value is among the few bonds that DFT repeated, and a typical one is a mean over about three near the potential's median. Energies over the free gas include the strain of making room in a cell of fixed volume, which a surface would spare, and which can outweigh the bonds' own energies in a dense film or for a large molecule. At a metal, Y usually ends among several cations, of which M is only one and needn't be the nearest, so a film's different bonds can give much the same products. In a silicate X may have no second Si, so that the reaction there cuts no bridge between two Si. These reactions missed our thin check against measurements: the lowest energies of reaction were about 1.1 eV (530%) too low, the measured ones lay between our lowest and typical ones, and one of three orders was wrong. In small molecules all four functionals put such tops about 0.2 eV (15%) under CCSD(T)'s, so their agreement doesn't bound the error. A typical value is also unsure by about 0.2 eV (11 to 27%), from the choice of bonds. In films with a metal, a harder search moved values by up to 0.4 eV (about half their size), and a large molecule's typical ones by far more."], "members": [{"member": "H₂", "r²SCAN+rVV10": 0.74, "r²SCAN": 0.83, "rev-vdW-DF2": 0.66, "PBE0-D3(BJ)": 0.68}, {"member": "NH₃", "r²SCAN+rVV10": -0.07, "r²SCAN": 0.15, "rev-vdW-DF2": -0.09, "PBE0-D3(BJ)": -0.05}, {"member": "H₂O", "r²SCAN+rVV10": -0.46, "r²SCAN": -0.28, "rev-vdW-DF2": -0.42, "PBE0-D3(BJ)": -0.37}, {"member": "HF", "r²SCAN+rVV10": -0.7, "r²SCAN": -0.57, "rev-vdW-DF2": -0.61, "PBE0-D3(BJ)": -0.54}, {"member": "H₂S", "r²SCAN+rVV10": 0.1, "r²SCAN": 0.39, "rev-vdW-DF2": -0.01, "PBE0-D3(BJ)": 0.06}, {"member": "HCl", "r²SCAN+rVV10": -0.24, "r²SCAN": -0.02, "rev-vdW-DF2": -0.22, "PBE0-D3(BJ)": -0.22}, {"member": "HBr", "r²SCAN+rVV10": -0.2, "r²SCAN": 0.09, "rev-vdW-DF2": -0.27, "PBE0-D3(BJ)": -0.22}], "agreement": {"margin": 0.1, "all methods": {"on_each_member's_sign": {"agree": 3, "disagree": 0, "too_close_to_tell": 4}, "on_each_pair's_order": {"agree": 18, "disagree": 0, "too_close_to_tell": 3}}, "r²SCAN against r²SCAN+rVV10": {"on_each_member's_sign": {"agree": 3, "disagree": 0, "too_close_to_tell": 4}, "on_each_pair's_order": {"agree": 19, "disagree": 0, "too_close_to_tell": 2}, "mean_difference": 0.203, "mean_absolute_difference_as_percent_of_the_mean_size": 56.6, "mean_absolute_difference_in_changes_between_members_as_percent_of_their_mean_size": 17.1}, "rev-vdW-DF2 against r²SCAN+rVV10": {"on_each_member's_sign": {"agree": 5, "disagree": 0, "too_close_to_tell": 2}, "on_each_pair's_order": {"agree": 19, "disagree": 0, "too_close_to_tell": 2}, "mean_difference": -0.0186, "mean_absolute_difference_as_percent_of_the_mean_size": 17.1, "mean_absolute_difference_in_changes_between_members_as_percent_of_their_mean_size": 16.6}, "PBE0-D3(BJ) against r²SCAN+rVV10": {"on_each_member's_sign": {"agree": 5, "disagree": 0, "too_close_to_tell": 2}, "on_each_pair's_order": {"agree": 20, "disagree": 0, "too_close_to_tell": 1}, "mean_difference": 0.0243, "mean_absolute_difference_as_percent_of_the_mean_size": 16.3, "mean_absolute_difference_in_changes_between_members_as_percent_of_their_mean_size": 17.1}}}, {"quantity": "a typical top over the free gas, in eV", "methods_and_checks": ["Plane-wave PAW DFT in VASP 6.6.1, at Γ, in periodic amorphous cells with no surface, which a learned potential quenched or annealed and DFT relaxed. The learned potential PET-MAD searched the bonds, and r²SCAN+rVV10 repeated a few. The other methods are single points at its structures. A molecule H–Y splits across a bond M–X, to give M–Y and X–H. It reacts, with no second one to help it, and energies have no zero-point term. A top is a path's highest saddle, and its barrier counts from the lowest minimum found before it, inside the film. A lowest value is among the few bonds that DFT repeated, and a typical one is a mean over about three near the potential's median. Energies over the free gas include the strain of making room in a cell of fixed volume, which a surface would spare, and which can outweigh the bonds' own energies in a dense film or for a large molecule. At a metal, Y usually ends among several cations, of which M is only one and needn't be the nearest, so a film's different bonds can give much the same products. In a silicate X may have no second Si, so that the reaction there cuts no bridge between two Si. These reactions missed our thin check against measurements: the lowest energies of reaction were about 1.1 eV (530%) too low, the measured ones lay between our lowest and typical ones, and one of three orders was wrong. In small molecules all four functionals put such tops about 0.2 eV (15%) under CCSD(T)'s, so their agreement doesn't bound the error. A typical value is also unsure by about 0.2 eV (11 to 27%), from the choice of bonds. In films with a metal, a harder search moved values by up to 0.4 eV (about half their size), and a large molecule's typical ones by far more."], "members": [{"member": "H₂", "note": "It's over 3 bonds. A doubt at one of them: The path's stretches weren't all joined by saddles' own descents, so it may have a further hump.", "r²SCAN+rVV10": 2.65, "r²SCAN": 2.74, "rev-vdW-DF2": 2.57, "PBE0-D3(BJ)": 2.6}, {"member": "NH₃", "note": "It's over 3 bonds.", "r²SCAN+rVV10": 1.47, "r²SCAN": 1.71, "rev-vdW-DF2": 1.41, "PBE0-D3(BJ)": 1.52}, {"member": "H₂O", "note": "It's over 3 bonds.", "r²SCAN+rVV10": 1.28, "r²SCAN": 1.49, "rev-vdW-DF2": 1.33, "PBE0-D3(BJ)": 1.42}, {"member": "HF", "note": "It's over 3 bonds.", "r²SCAN+rVV10": 0.95, "r²SCAN": 1.1, "rev-vdW-DF2": 1.03, "PBE0-D3(BJ)": 1.13}, {"member": "H₂S", "note": "It's over 3 bonds. M and X stay bonded at 1 of them.", "r²SCAN+rVV10": 2.11, "r²SCAN": 2.44, "rev-vdW-DF2": 2.0, "PBE0-D3(BJ)": 2.11}, {"member": "HCl", "note": "It's over 3 bonds. M and X stay bonded at 1 of them.", "r²SCAN+rVV10": 1.62, "r²SCAN": 1.91, "rev-vdW-DF2": 1.59, "PBE0-D3(BJ)": 1.72}, {"member": "HBr", "note": "It's over 3 bonds. M and X stay bonded at 1 of them.", "r²SCAN+rVV10": 1.66, "r²SCAN": 2.0, "rev-vdW-DF2": 1.62, "PBE0-D3(BJ)": 1.72}], "agreement": {"margin": 0.1, "all methods": {"on_each_member's_sign": {"agree": 7, "disagree": 0}, "on_each_pair's_order": {"agree": 19, "disagree": 0, "too_close_to_tell": 2}}, "r²SCAN against r²SCAN+rVV10": {"on_each_member's_sign": {"agree": 7, "disagree": 0}, "on_each_pair's_order": {"agree": 20, "disagree": 0, "too_close_to_tell": 1}, "mean_difference": 0.236, "mean_absolute_difference_as_percent_of_the_mean_size": 14.1, "mean_absolute_difference_in_changes_between_members_as_percent_of_their_mean_size": 17.1}, "rev-vdW-DF2 against r²SCAN+rVV10": {"on_each_member's_sign": {"agree": 7, "disagree": 0}, "on_each_pair's_order": {"agree": 19, "disagree": 0, "too_close_to_tell": 2}, "mean_difference": -0.0271, "mean_absolute_difference_as_percent_of_the_mean_size": 3.8, "mean_absolute_difference_in_changes_between_members_as_percent_of_their_mean_size": 12.4}, "PBE0-D3(BJ) against r²SCAN+rVV10": {"on_each_member's_sign": {"agree": 7, "disagree": 0}, "on_each_pair's_order": {"agree": 19, "disagree": 0, "too_close_to_tell": 2}, "mean_difference": 0.0686, "mean_absolute_difference_as_percent_of_the_mean_size": 4.9, "mean_absolute_difference_in_changes_between_members_as_percent_of_their_mean_size": 14.7}}}, {"quantity": "a typical barrier, in eV", "methods_and_checks": ["Plane-wave PAW DFT in VASP 6.6.1, at Γ, in periodic amorphous cells with no surface, which a learned potential quenched or annealed and DFT relaxed. The learned potential PET-MAD searched the bonds, and r²SCAN+rVV10 repeated a few. The other methods are single points at its structures. A molecule H–Y splits across a bond M–X, to give M–Y and X–H. It reacts, with no second one to help it, and energies have no zero-point term. A top is a path's highest saddle, and its barrier counts from the lowest minimum found before it, inside the film. A lowest value is among the few bonds that DFT repeated, and a typical one is a mean over about three near the potential's median. Energies over the free gas include the strain of making room in a cell of fixed volume, which a surface would spare, and which can outweigh the bonds' own energies in a dense film or for a large molecule. At a metal, Y usually ends among several cations, of which M is only one and needn't be the nearest, so a film's different bonds can give much the same products. In a silicate X may have no second Si, so that the reaction there cuts no bridge between two Si. These reactions missed our thin check against measurements: the lowest energies of reaction were about 1.1 eV (530%) too low, the measured ones lay between our lowest and typical ones, and one of three orders was wrong. In small molecules all four functionals put such tops about 0.2 eV (15%) under CCSD(T)'s, so their agreement doesn't bound the error. A typical value is also unsure by about 0.2 eV (11 to 27%), from the choice of bonds. In films with a metal, a harder search moved values by up to 0.4 eV (about half their size), and a large molecule's typical ones by far more."], "members": [{"member": "H₂", "note": "It's over 3 bonds. A doubt at one of them: The path's stretches weren't all joined by saddles' own descents, so it may have a further hump.", "r²SCAN+rVV10": 2.77, "r²SCAN": 2.79, "rev-vdW-DF2": 2.72, "PBE0-D3(BJ)": 2.75}, {"member": "NH₃", "note": "It's over 3 bonds.", "r²SCAN+rVV10": 1.86, "r²SCAN": 1.88, "rev-vdW-DF2": 1.74, "PBE0-D3(BJ)": 1.85}, {"member": "H₂O", "note": "It's over 3 bonds.", "r²SCAN+rVV10": 1.52, "r²SCAN": 1.54, "rev-vdW-DF2": 1.46, "PBE0-D3(BJ)": 1.56}, {"member": "HF", "note": "It's over 3 bonds.", "r²SCAN+rVV10": 1.24, "r²SCAN": 1.25, "rev-vdW-DF2": 1.19, "PBE0-D3(BJ)": 1.28}, {"member": "H₂S", "note": "It's over 3 bonds. M and X stay bonded at 1 of them.", "r²SCAN+rVV10": 2.33, "r²SCAN": 2.34, "rev-vdW-DF2": 2.15, "PBE0-D3(BJ)": 2.29}, {"member": "HCl", "note": "It's over 3 bonds. M and X stay bonded at 1 of them.", "r²SCAN+rVV10": 1.61, "r²SCAN": 1.63, "rev-vdW-DF2": 1.51, "PBE0-D3(BJ)": 1.64}, {"member": "HBr", "note": "It's over 3 bonds. M and X stay bonded at 1 of them.", "r²SCAN+rVV10": 1.94, "r²SCAN": 1.96, "rev-vdW-DF2": 1.84, "PBE0-D3(BJ)": 1.96}], "agreement": {"margin": 0.1, "all methods": {"on_each_member's_sign": {"agree": 7, "disagree": 0}, "on_each_pair's_order": {"agree": 19, "disagree": 0, "too_close_to_tell": 2}}, "r²SCAN against r²SCAN+rVV10": {"on_each_member's_sign": {"agree": 7, "disagree": 0}, "on_each_pair's_order": {"agree": 19, "disagree": 0, "too_close_to_tell": 2}, "mean_difference": 0.0171, "mean_absolute_difference_as_percent_of_the_mean_size": 0.9, "mean_absolute_difference_in_changes_between_members_as_percent_of_their_mean_size": 0.8}, "rev-vdW-DF2 against r²SCAN+rVV10": {"on_each_member's_sign": {"agree": 7, "disagree": 0}, "on_each_pair's_order": {"agree": 19, "disagree": 0, "too_close_to_tell": 2}, "mean_difference": -0.0943, "mean_absolute_difference_as_percent_of_the_mean_size": 5.0, "mean_absolute_difference_in_changes_between_members_as_percent_of_their_mean_size": 8.7}, "PBE0-D3(BJ) against r²SCAN+rVV10": {"on_each_member's_sign": {"agree": 7, "disagree": 0}, "on_each_pair's_order": {"agree": 19, "disagree": 0, "too_close_to_tell": 2}, "mean_difference": 0.00857, "mean_absolute_difference_as_percent_of_the_mean_size": 1.5, "mean_absolute_difference_in_changes_between_members_as_percent_of_their_mean_size": 6.1}}}, {"quantity": "a typical energy of reaction, in eV", "methods_and_checks": ["Plane-wave PAW DFT in VASP 6.6.1, at Γ, in periodic amorphous cells with no surface, which a learned potential quenched or annealed and DFT relaxed. The learned potential PET-MAD searched the bonds, and r²SCAN+rVV10 repeated a few. The other methods are single points at its structures. A molecule H–Y splits across a bond M–X, to give M–Y and X–H. It reacts, with no second one to help it, and energies have no zero-point term. A top is a path's highest saddle, and its barrier counts from the lowest minimum found before it, inside the film. A lowest value is among the few bonds that DFT repeated, and a typical one is a mean over about three near the potential's median. Energies over the free gas include the strain of making room in a cell of fixed volume, which a surface would spare, and which can outweigh the bonds' own energies in a dense film or for a large molecule. At a metal, Y usually ends among several cations, of which M is only one and needn't be the nearest, so a film's different bonds can give much the same products. In a silicate X may have no second Si, so that the reaction there cuts no bridge between two Si. These reactions missed our thin check against measurements: the lowest energies of reaction were about 1.1 eV (530%) too low, the measured ones lay between our lowest and typical ones, and one of three orders was wrong. In small molecules all four functionals put such tops about 0.2 eV (15%) under CCSD(T)'s, so their agreement doesn't bound the error. A typical value is also unsure by about 0.2 eV (11 to 27%), from the choice of bonds. In films with a metal, a harder search moved values by up to 0.4 eV (about half their size), and a large molecule's typical ones by far more."], "members": [{"member": "H₂", "note": "It's over 3 bonds.", "r²SCAN+rVV10": 1.21, "r²SCAN": 1.3, "rev-vdW-DF2": 1.14, "PBE0-D3(BJ)": 1.12}, {"member": "NH₃", "note": "It's over 3 bonds.", "r²SCAN+rVV10": 0.76, "r²SCAN": 1.0, "rev-vdW-DF2": 0.79, "PBE0-D3(BJ)": 0.79}, {"member": "H₂O", "note": "It's over 3 bonds.", "r²SCAN+rVV10": 0.28, "r²SCAN": 0.5, "rev-vdW-DF2": 0.39, "PBE0-D3(BJ)": 0.41}, {"member": "HF", "note": "It's over 3 bonds.", "r²SCAN+rVV10": -0.12, "r²SCAN": 0.04, "rev-vdW-DF2": 0.03, "PBE0-D3(BJ)": 0.06}, {"member": "H₂S", "note": "It's over 3 bonds. M and X stay bonded at 1 of them.", "r²SCAN+rVV10": 1.23, "r²SCAN": 1.56, "rev-vdW-DF2": 1.16, "PBE0-D3(BJ)": 1.21}, {"member": "HCl", "note": "It's over 3 bonds. M and X stay bonded at 1 of them.", "r²SCAN+rVV10": 0.91, "r²SCAN": 1.19, "rev-vdW-DF2": 0.87, "PBE0-D3(BJ)": 0.96}, {"member": "HBr", "note": "It's over 3 bonds. M and X stay bonded at 1 of them.", "r²SCAN+rVV10": 1.11, "r²SCAN": 1.45, "rev-vdW-DF2": 1.09, "PBE0-D3(BJ)": 1.15}], "agreement": {"margin": 0.1, "all methods": {"on_each_member's_sign": {"agree": 6, "disagree": 0, "too_close_to_tell": 1}, "on_each_pair's_order": {"agree": 17, "disagree": 0, "too_close_to_tell": 4}}, "r²SCAN against r²SCAN+rVV10": {"on_each_member's_sign": {"agree": 6, "disagree": 0, "too_close_to_tell": 1}, "on_each_pair's_order": {"agree": 19, "disagree": 0, "too_close_to_tell": 2}, "mean_difference": 0.237, "mean_absolute_difference_as_percent_of_the_mean_size": 29.5, "mean_absolute_difference_in_changes_between_members_as_percent_of_their_mean_size": 18.4}, "rev-vdW-DF2 against r²SCAN+rVV10": {"on_each_member's_sign": {"agree": 6, "disagree": 0, "too_close_to_tell": 1}, "on_each_pair's_order": {"agree": 17, "disagree": 0, "too_close_to_tell": 4}, "mean_difference": 0.0129, "mean_absolute_difference_as_percent_of_the_mean_size": 8.7, "mean_absolute_difference_in_changes_between_members_as_percent_of_their_mean_size": 17.4}, "PBE0-D3(BJ) against r²SCAN+rVV10": {"on_each_member's_sign": {"agree": 6, "disagree": 0, "too_close_to_tell": 1}, "on_each_pair's_order": {"agree": 18, "disagree": 0, "too_close_to_tell": 3}, "mean_difference": 0.0457, "mean_absolute_difference_as_percent_of_the_mean_size": 9.6, "mean_absolute_difference_in_changes_between_members_as_percent_of_their_mean_size": 18.1}}}]}